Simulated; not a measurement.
{"formula": "NiFeO(PO4)", "space_group": "Pnma", "property": "a calculation that gave no result", "of": {"calculation": "magnetocrystalline anisotropy", "settings": {"functional": "r2SCAN", "self-consistent": false}}, "method": {"name": "magnetocrystalline anisotropy, for the crystal as relaxed in r²SCAN+U (U = 2.4 eV on Ni and 2.5 eV on Fe)", "program": "dft"}, "notes": ["The remaining notes are on the crystal's structure and ground state.", "In our tests on oxides, the gap in r²SCAN with a U missed measured ones by 0.5 eV on average, and was about as often too wide as too narrow.", "r²SCAN+U can choose the wrong magnetic order, or give one to a crystal that really has none."], "structure": {"cell": {"a": 7.203, "b": 6.402, "c": 7.507}, "sites": [["Ni", "4a", 0, 0, 0], ["Fe", "4c", 0.1426, 0.25, 0.2924], ["P", "4c", 0.3699, 0.25, 0.8567], ["O", "4c", 0.0421, 0.25, 0.5268], ["O", "4c", 0.1923, 0.25, 0.9725], ["O", "4c", 0.3976, 0.25, 0.3535], ["O", "8d", 0.1327, 0.5568, 0.235]], "relaxed_in": "r²SCAN+U (U = 2.4 eV on Ni and 2.5 eV on Fe)", "starting_structure": "a measured one from the Crystallography Open Database"}, "ground_state": {"method": "r²SCAN+U", "program": "dft", "energy_above_hull_meV_per_atom": 0, "magnetic_order": "antiferromagnetic"}, "notes_on_the_results": {"notes": ["The anisotropy is not settled, since the spins' response to spin–orbit coupling comes out unstable. An unstable response may be the method's fault, or the calculated collinear order may be no minimum."]}, "run_times": {"this_calculation": ["r²SCAN single point with force-theorem magnetic anisotropy, stopped by an error, 3 runs (32 atoms, 36 k-points, spin-polarised): 52 s to 2.5 min each on 16 vCPUs (AMD EPYC), summing to 4.5 min."]}}